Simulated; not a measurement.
{"formula": "ScMg3Cu4", "space_group": "P4/mmm", "property": "optical response and colour of a metal", "method": {"name": "r²SCAN", "program": "dft", "known_error": "In our tests on 21 metals, its reflectance near 633 nm missed the measured one by 4 percentage points in the median, but by 19 to 28 in copper, TiN and AuAl₂, and in an earlier test by 38 in VN."}, "notes": ["The spectrum is that of independent particles, without local fields or spin–orbit coupling. The free electrons' damping isn't calculated, but taken as 0.1 eV. The transitions between bands are smeared by 0.1 eV, and their lifetimes, which would smooth peaks and dips, are left out.", "A reflectance is a flat surface's at normal incidence, and the colour is that of its mirror reflection in daylight. They and ε are means over polarisations. The film is free-standing and has that mean ε, and the sunlight is AM1.5G. The sphere is far smaller than the wavelength, and a value for a range is a mean over photon energy.", "r²SCAN puts the filled d bands of Cu too high, so any transitions from them begin too low, in a true metal by some tenths of an eV.", "The lowest plasmon is taken as the first energy at which ε₁ rises through zero with an ε₂ under 2, or under 5 if that zero is sharp. The strongest peak of energy loss can lie far higher. Over 8 eV ε₁ often grazes zero, so the plasmon can be many eV wide, and another zero could have counted. Its energy hasn't been tested against measurement."], "values": {"unscreened_plasma_energy_of_free_electrons_eV": 6.13, "least_unscreened_plasma_energy_over_polarisations_eV": 5.99, "polarisation_of_plasmon_and_onset": "none, as they are those of the mean ε", "lowest_plasmon_eV": 12.62, "interband_onset_eV": null, "reflectance_percent": {"450 nm": 55, "550 nm": 68, "633 nm": 72, "650 nm": 72}, "permittivity_at_633_nm": {"ε1": -14, "ε2": 15}, "interband_ε2": {"0.5 eV": 86, "0.75 eV": 61, "1 eV": 29, "1.25 eV": 17, "1.5 eV": 14, "2 eV": 14, "3 eV": 9.3, "5 eV": 5.6}, "plasmonic_quality_−ε1/ε2_at_633_nm": 0.89, "colour_CIELAB": {"L*": 86, "a*": 1, "b*": 10, "C*": 10}, "sunlight_absorbed_by_an_opaque_piece_percent": 27, "daylight_through_a_10_nm_film_percent": 33, "width_of_hyperbolic_range_eV": 0.0, "absorption_of_a_small_sphere_in_water_um2_per_um3": {"400 to 700 nm": 22, "700 to 1350 nm": 3.8}, "mean_interband_ε2_from_800_to_2500_nm": 37}, "structure": {"cell": {"a": 4.447, "c": 6.355}, "sites": [["Sc", "1a", 0, 0, 0], ["Mg", "1b", 0, 0, 0.5], ["Mg", "1c", 0.5, 0.5, 0], ["Mg", "1d", 0.5, 0.5, 0.5], ["Cu", "4i", 0, 0.5, 0.2513]], "relaxed_in": "r²SCAN", "starting_structure": "a calculated one from the Alexandria database"}, "ground_state": {"method": "r²SCAN", "program": "dft", "energy_above_hull_meV_per_atom": 65, "magnetic_order": "none"}, "notes_on_the_results": {"notes": ["The free electrons' plasma energy is 6.13 eV (6.0 across c and 6.4 along c). With the transitions between bands, the lowest plasmon lies at 12.62 eV, where the mean ε₁ rises through zero and ε₂, with the free electrons' part, is 0.63.", "Up to 8 eV, the mean ε₂ of the transitions between bands has a local peak of 7.5 at 4.4 eV. It is already over 1 at 0.3 eV, the lowest energy that is looked at, so no onset is given. A clear window, in which it stays under 1 just above the plasmon, is looked for only where the plasmon lies under 5 eV.", "At 633 nm, by axis, ε is −13 + 19i across c and −14 + 8.0i along c. Depending on the polarisation, it reflects 69% across c and 79% along c, a contrast of 10 points.", "Between 0.5 and 5 eV, a small sphere of it in water absorbs with its most prominent peak at 3.88 eV, where its cross-section for each volume is 68 μm² per μm³ and ε is −1.9 + 5.3i for the polarisation that absorbs most. By 5 eV that cross-section has risen further, to 99. The sphere's plasmon needs ε₁ near −3.5 and a small ε₂.", "From 4.17 eV to 4.24 eV, ε₁ is negative for one polarisation and positive for another. But to count as hyperbolic it has to be larger in size than ε₂ in both, and no such range is 0.05 eV wide. Within that stretch it comes nearest at 4.20 eV, where ε is −2.4 + 7.4i across c and 0.05 + 6.4i along c."]}, "run_times": {"this_property": ["r²SCAN single point with independent-particle optics (8 atoms, 490 k-points, 245-point k-mesh for the optics, 106 bands, k·p interpolation between the k-points): 47 s on 4 vCPUs (AMD EPYC)."]}}